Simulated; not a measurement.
{"formula": "VRuSb", "space_group": "F-43m", "property": "point defect", "of": {"defect": "Se on Sb's site"}, "method": {"name": "HSE06 supercell at one k-point, with the atoms held where r²SCAN left them after a search in PBEsol, and corrected for its size", "program": "VASP 6.6.1, with our DFT code for the band gap and the permittivities, and pydefect 0.10.1 for the correction"}, "notes": ["Charges from +1 to −1 were calculated, in a supercell of 48 atoms whose images lie 10.4 Å apart. There, at one mean-value k-point, away from Γ, VASP relaxed eleven defect structures with PBEsol, and then, with r²SCAN, the best at each charge that the defect held. A relaxation stops, often at its first step in the second functional, once it is predicted to gain under 4 meV more in the first or 8 meV in the second, and that gain is counted. One that runs out of steps may have up to 50 meV left. The size correction (after Kumagai and Oba) uses a static permittivity of 49.", "Only the nearest neighbours are listed, so longer bonds may be left out."], "caution": "Some of these results are doubtful; see the notes after them.", "structure": {"cell": {"a": 6.007}, "sites": [["V", "4a", 0, 0, 0], ["Ru", "4c", 0.25, 0.25, 0.25], ["Sb", "4b", 0.5, 0.5, 0.5]], "relaxed_in": "r²SCAN", "starting_structure": "a calculated one from the Materials Project"}, "values": {"host_band_gap_eV": 1.16}, "ground_state": {"method": "r²SCAN", "program": "our DFT code", "energy_above_hull_meV_per_atom": 14, "magnetic_order": "none"}, "notes_on_the_results": {"notes": ["VASP then ran HSE06 on two of the defect's structures and on the perfect cell, with the atoms held. Those are the states that were stable in r²SCAN or might become so, and the hybrid hasn't tested any other charge. The valence-band top is the perfect cell's highest level, moved by r²SCAN's step from its k-point to the true top, and the gap of 1.2 eV is HSE06's by our DFT code. These values leave out spin–orbit coupling, which narrows the ground state's gap by 0.03 eV.", "As the Fermi level rises through the gap, the defect's charge seems to go from +1 to 0. (+1/0) isn't settled, and came out 0.09 eV above the valence-band top and 1.08 eV below the conduction-band bottom. No negative state was found to be stable in the gap.", "Counting from the valence-band top, the study from r²SCAN's energies, in the same gap, has (+1/0) at 0.83 eV. Not all of that study's levels are settled.", "At a charge of +1, it has 4 Ru at 2.49 Å and 6 V at 2.98 Å, where Sb had 4 Ru at 2.60 Å and 6 V at 3.00 Å. At a charge of 0, with one unpaired electron, it has 4 Ru at 2.50 Å and 6 V at 2.99 Å, where Sb had 4 Ru at 2.60 Å and 6 V at 3.00 Å.", "At a charge of 0 the host's own atoms have taken moments in the hybrid, which the runs without spin lack. That can make it far too stable, so these levels and energies can't be trusted. This method has missed carriers that trap themselves on low-spin Co in its oxides, so it may miss one on Ru here, and a level near a band edge may in truth be deeper. At a charge of −1 the extra electrons spread widely from each of the search's usual starting structures that settled in PBEsol, whose conduction band lies too low. So four distorted starting structures were relaxed again at a k-point where that band lies 0.35 eV higher. None gave a settled structure with those electrons localised in the gap. A DX centre isn't ruled out.", "The remaining notes are on the crystal's structure and ground state.", "In r²SCAN, a gap as narrow as this crystal's is often half the real one, or less."], "on_the_method": {"known_error": "Twenty donors' levels were 0.13 eV from measured ones on average, but the eight deeper than 0.1 eV were 0.3 off and the worst 1.2."}}, "run_times": {"this_property": ["Our DFT code, r²SCAN single point (3 atoms, 6×6×6 k-mesh): 3 s on 4 vCPUs (AMD EPYC).", "Our DFT code, HSE06 single point with band energies (3 atoms, 7×7×7 k-mesh, bands at 7 k-points): 32 s on 16 vCPUs (AMD EPYC).", "Our DFT code, r²SCAN single point with band energies (3 atoms, 7×7×7 k-mesh, bands at 4 k-points): 3 s on 4 vCPUs (AMD EPYC).", "Our DFT code, r²SCAN DFPT Γ-point phonons, permittivity and Born charges with their ground state (3 atoms, 432 k-points, further k-points of its own for the field's response): 19 s on 4 vCPUs (AMD EPYC).", "pydefect, finite-size charge corrections, 11 runs: 1 to 2 s each on 4 vCPUs (AMD EPYC), summing to 21 s.", "Its runs, timed or not, include those on the perfect crystal, and the semilocal search for the defect's structures."]}}